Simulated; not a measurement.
{"formula": "BiNiB3O7", "space_group": "Aem2", "property": "lattice thermal conductivity", "of": {"temperature_K": 600}, "method": {"name": "the phonons' Boltzmann equation with three-phonon, four-phonon and isotope scattering but none by spins, and wave-like tunnelling between branches, on forces from r²SCAN+U", "program": "The DFT code, phono3py 4.13 and FourPhonon 1.3, with our own scripts for the force constants", "known_error": "In our test of r²SCAN near 300 K on 44 crystals that are bonded in three dimensions, it lay typically 13% above single crystals' measured values and 50% above polycrystals', and one in ten was off by a factor of 2. None of those was a metal or a magnet, or held hydrogen."}, "notes": ["The crystal is taken as perfectly ordered, and any mixing of its elements on one kind of site, as in a solid solution, would usually lower the conductivity, and greatly if their masses differ widely.", "The conductivity is a mean over directions, for the perfect lattice as it is at 0 K, whether or not that survives to this temperature.", "The force constants were fitted to the forces in 36 randomly displaced supercells, with Born charges found by perturbation theory with PBEsol+U, on the crystal as relaxed in that, with a U of 6.2 eV on Ni.", "The forces are those of the antiferromagnetic state that was calculated, at 0 K. Heat that the spins carry is left out, and so is their scattering of phonons. That scattering would lower the lattice's part, above all where the spins are disordered. In our test at 300 K, MnF₂, MnO and MnTe, and NiO and Fe₂O₃ with a U, came out at 0.7 to 1.4 times their measured conductivities, but Cr₂O₃ at 3.4 times.", "The strongest bonds set the cubic forces' share, which says little of a loosely held atom.", "The carriers' medians are weighted by the heat that each mode carries, and that of the free path needn't be the product of the other two. These medians follow whichever modes still carry the heat, so more scattering can raise them.", "Branches are counted from the lowest at each wavevector.", "The phonons' mesh has 270 wavevectors, and a listed mode's share of the heat is that of all its equivalent wavevectors together. The modes nearest Γ also stand for the longer waves that the mesh misses, so their shares, and those of the lowest frequencies, depend on the mesh.", "Tunnelling between branches is in the conductivity, and is left out of the shares of the heat and of the medians.", "The heat capacity and the diffusivity too are the vibrations' alone.", "Wavevectors q are in the reciprocal axes of the conventional cell. After ≡ comes the shortest equivalent one.", "The vibrations are calculated without spin–orbit coupling, which can shift them with such heavy atoms.", "The remaining notes are on the crystal's structure and ground state.", "In our tests on oxides of divalent Mn or Ni, the gap in r²SCAN with a U was mostly too narrow, by up to 1.8 eV.", "With spin–orbit coupling a gap in r²SCAN+U is usually too narrow, so it needn't be nearer the real one than the gap without.", "r²SCAN+U can choose the wrong magnetic order, or give one to a crystal that really has none."], "caution": "Some of these results are doubtful; see the notes after them.", "structure": {"cell": {"a": 4.601, "b": 11.88, "c": 8.082}, "sites": [["Bi", "4c", 0.0448, 0.25, 0], ["Ni", "4a", 0, 0, 0.2003], ["B", "4b", 0.5, 0, 0.4455], ["B", "8d", 0.451, 0.1339, 0.6937], ["O", "4c", 0.3201, 0.25, 0.6858], ["O", "8d", 0.2417, 0.1389, 0.1899], ["O", "8d", 0.3114, 0.0729, 0.5497], ["O", "8d", 0.3224, 0.0767, 0.8427]], "relaxed_in": "r²SCAN+U (U = 2.4 eV on Ni)", "starting_structure": "a guess, made by putting other elements into another crystal's structure, and relaxing or resizing it with learned potentials"}, "values": {"conductivity_W_per_m_K": 5.6, "conductivity_by_axis_W_per_m_K": null, "isotopically_pure_conductivity_W_per_m_K": 5.7, "conductivity_in_100_nm_grains_W_per_m_K": 4.3, "frequency_below_which_heat_is_carried_in_100_nm_grains_cm-1": {"50%": 159, "90%": 683}, "percent_of_heat_by_the_lowest_three_branches_in_100_nm_grains": 39, "lattice_thermal_diffusivity_mm2_per_s": 1.5, "isochoric_heat_capacity_MJ_per_m3_K": 3.78, "heat_carriers": {"median_free_path_nm": 18, "median_speed_km_per_s": 3.2, "median_lifetime_ps": 8.8, "percent_of_heat_capacity_that_carries_half_the_heat": 0.59}, "frequency_below_which_heat_is_carried_cm-1": {"50%": 70, "90%": 613}, "percent_of_heat_by_frequency_cm-1": {"0 to 100": 59, "100 to 200": 11, "200 to 300": 8, "300 to 400": 3, "400 to 500": 5, "500 to 600": 3, "600 to 700": 4, "700 to 800": 2, "800 to 900": 2, "over 900": 4}, "percent_of_heat_by_branch": {"1": 15, "2": 22, "3": 18, "4": 3, "5": 1, "6": 2, "7 to 72": 39}, "modes_that_carry_the_most_heat": [{"branch": 3, "at": "q = (0, 0, 1/5)", "equivalent_wavevectors": 2, "frequency_cm-1": 57, "speed_km_per_s": 6.0, "lifetime_ps": 36, "percent_of_heat": 6.7}, {"branch": 3, "at": "q = (1/9, 0, 0)", "equivalent_wavevectors": 2, "frequency_cm-1": 54, "speed_km_per_s": 5.9, "lifetime_ps": 28, "percent_of_heat": 4.8}, {"branch": 2, "at": "q = (1/9, 0, 1/5)", "equivalent_wavevectors": 4, "frequency_cm-1": 48, "speed_km_per_s": 3.6, "lifetime_ps": 37, "percent_of_heat": 4.2}, {"branch": 2, "at": "q = (1/9, 1/3, 0)", "equivalent_wavevectors": 4, "frequency_cm-1": 53, "speed_km_per_s": 3.5, "lifetime_ps": 26, "percent_of_heat": 3.0}, {"branch": 2, "at": "q = (0, 1/3, 1/5)", "equivalent_wavevectors": 4, "frequency_cm-1": 51, "speed_km_per_s": 3.3, "lifetime_ps": 26, "percent_of_heat": 2.6}, {"branch": 2, "at": "q = (1/9, 1/3, 1/5)", "equivalent_wavevectors": 8, "frequency_cm-1": 58, "speed_km_per_s": 2.9, "lifetime_ps": 18, "percent_of_heat": 2.5}, {"branch": 1, "at": "q = (1/9, 1/3, 1/5)", "equivalent_wavevectors": 8, "frequency_cm-1": 56, "speed_km_per_s": 2.9, "lifetime_ps": 16, "percent_of_heat": 2.2}, {"branch": 1, "at": "q = (0, 1/3, 0)", "equivalent_wavevectors": 2, "frequency_cm-1": 38, "speed_km_per_s": 3.7, "lifetime_ps": 26, "percent_of_heat": 2.2}], "heat_capacity_weighted_anharmonic_linewidth_percent_of_frequency": 2.3, "cubic_forces_at_classical_thermal_displacements_percent_of_harmonic": 16, "four_phonon_percent_of_heat_carrying_phonons_scattering": 9, "tunnelling_percent_of_conductivity": 16}, "ground_state": {"method": "r²SCAN+U", "program": "dft", "energy_above_hull_meV_per_atom": 0, "magnetic_order": "antiferromagnetic"}, "notes_on_the_results": {"notes": ["The values by direction aren't settled, since the mesh of phonons is too coarse for them.", "The conductivity would be 9% higher without four-phonon scattering, and unchanged in the relaxation-time approximation.", "Our own correction for the longest sound waves, which phono3py's mesh samples poorly, gives 14% of the conductivity.", "The grains' walls are taken to scatter every phonon. The conductivity in grains includes 0.92 W/(m K) of tunnelling, which was calculated again with the walls' scattering added to the modes' widths.", "Tunnelling isn't calculated again for the mean values without four-phonon scattering and with one isotope of each element, but is held at 0.92 W/(m K).", "By the fitted force constants, the lowest optical mode at Γ is 76 cm⁻¹, moving the atoms mostly along b, with 95% of its kinetic energy on Bi; and the lowest mode of the waves that double the cell, at the zone-boundary point q = (0, 0, 1) ≡ (0, 1, 0), is 59 cm⁻¹, moving the atoms mostly along b, with 90% of its kinetic energy on Bi. A mode can be low because its atoms are heavy, so these shares needn't show which atom is held most loosely.", "A separate calculation of its harmonic spectrum, by frozen waves, found no imaginary mode at its own wavevectors.", "The remaining notes are on the crystal's structure and ground state.", "The ground state's band edges weren't searched for again with spin–orbit coupling, so its gap with that may be too wide."]}, "run_times": {"this_property": ["Drawing of randomly displaced supercells: 5 s on 4 vCPUs (Intel Xeon).", "r²SCAN+U single point, 40 runs (spin-polarised): from 20 s (192 atoms, 1 k-point) to 2.3 min (192 atoms, 2×2×2 k-mesh) on 16 vCPUs, summing to 36 min.", "PBEsol+U single point (48 atoms, 3×3×3 k-mesh, spin-polarised): 33 s on 4 vCPUs (AMD EPYC).", "PBEsol+U single point (48 atoms, 96 k-points, spin-polarised): 42 s on 16 vCPUs (AMD EPYC).", "PBEsol+U relaxation (48 atoms, 3×3×3 k-mesh, spin-polarised, 6 steps): 23 s on 16 vCPUs (AMD EPYC).", "PBEsol+U single point with band energies, 3 runs (48 atoms, 96 k-points, spin-polarised): from 53 s (bands at 26 k-points) to 82 s (bands at 56 k-points) on 16 vCPUs (AMD EPYC), summing to 3.2 min.", "PBEsol+U DFPT permittivity and Born charges with their ground state (48 atoms, 45 k-points, further k-points of its own for the field's response, spin-polarised): 2.6 min on 16 vCPUs (AMD EPYC).", "phono3py and FourPhonon, phonon Boltzmann transport with three-phonon scattering and randomly sampled four-phonon processes, after a fit of force constants to given forces (24 atoms, 270 three-phonon q-points): 9.3 min on 16 vCPUs (AMD EPYC).", "Together these used 14 vCPU-hours."]}}